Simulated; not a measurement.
{"formula": "Sr4AgAu3", "space_group": "Pmm2", "property": "plasma frequency and Fermi velocity", "method": {"name": "r²SCAN", "program": "The DFT code and BoltzTraP2 26.3.1", "known_error": "In our tests on 28 metals, its plasma frequencies missed the measured ones by 13% in the median and were mostly too high, most of all in the magnets Fe and FeSn, at 1.7 and 2.6 times the measured."}, "notes": ["BoltzTraP2 interpolated the bands from 1040 irreducible k-points. The sums over the Fermi surface are at 300 K, without spin–orbit coupling. The plasma frequency is Drude's, unscreened. All electrons are taken to have one mean free path λ, which isn't calculated. Correlations that make electrons heavier are left out."], "structure": {"cell": {"a": 4.347, "b": 4.716, "c": 11.689}, "sites": [["Sr", "1a", 0, 0, 0], ["Sr", "1b", 0, 0.5, 0.2729], ["Sr", "1c", 0.5, 0, 0.4914], ["Sr", "1d", 0.5, 0.5, 0.7741], ["Ag", "1a", 0, 0, 0.705], ["Au", "1b", 0, 0.5, 0.5601], ["Au", "1c", 0.5, 0, 0.2117], ["Au", "1d", 0.5, 0.5, 0.0575]], "relaxed_in": "r²SCAN", "starting_structure": "a calculated one from the Alexandria database"}, "values": {"plasma_frequency_eV": 4.06, "rms_fermi_velocity_1e5_m_per_s": 5.47, "resistivity_times_mean_free_path_1e-16_ohm_m2": 18.4, "lowest_plasma_frequency_eV": 3.35, "highest_plasma_frequency_eV": 4.78, "resistivity_times_mean_free_path_along_best_axis_1e-16_ohm_m2": 14.0, "resistivity_times_mean_free_path_along_worst_axis_1e-16_ohm_m2": 27.3}, "ground_state": {"method": "r²SCAN", "program": "dft", "energy_above_hull_meV_per_atom": 2, "magnetic_order": "none"}, "notes_on_the_results": {"notes": ["The plasma frequency is 4.78 eV along b, 3.92 along a and 3.35 along c, with a root mean square of 4.06. On their own k-mesh, these sums have 0.63 states per eV and atom at the Fermi level.", "The resistivity times λ is 14.0 × 10⁻¹⁶ Ω m² along b, 18.1 along a and 27.3 along c, with a harmonic mean of 18.4."]}, "run_times": {"this_property": ["r²SCAN single point with band energies (8 atoms, 196 k-points, bands at 70 k-points): 27 s on 4 vCPUs (AMD EPYC).", "r²SCAN single point with band energies, 6 runs (8 atoms, 196 k-points): from 17 s (bands at 168 k-points) to 40 s (bands at 1,040 k-points) on 16 vCPUs (AMD EPYC), summing to 2.5 min.", "BoltzTraP2, band interpolation and Boltzmann transport, 4 runs (8 atoms): from 5 s (6 bands, 70 irreducible k-points) to 10 s (6 bands, 1,040 irreducible k-points) on 4 vCPUs (AMD EPYC), summing to 29 s.", "Together these used 44 vCPU-minutes."]}}